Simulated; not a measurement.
{"formula": "CaPd7Ge2", "space_group": "I4/mmm", "property": "relaxed structure and formation energy", "method": {"name": "r²SCAN", "program": "dft", "known_error": "On alloys and other crystals with few anions or none in our tests, it missed measured formation enthalpies by 0.05 eV per atom and volumes by 1.5% on average. Its competing phases and elements may have used any of our builds. Put on one zero, their energies agreed within 0.13 meV per atom in nine of ten, but about one magnetic run in fifty ended in another state."}, "notes": ["A learned potential took the relaxation's first steps, and DFT finished it. No distortion of lower symmetry was looked for, except any that an order of spins or orbitals brings, so the crystal may be unstable against one.", "The hull is built from a list of measured and predicted phases of these elements, in the same method. Most of those were relaxed by a learned potential and then loosely by DFT, which in a few left the potential's cell as it was.", "In our tests the cohesive energies of 22 transition metals missed by 0.4 eV per atom on average, and a compound carries its elements' errors in proportion.", "The states at the Fermi level are averaged over about 0.1 eV.", "A label such as Pd1 counts that element's sites, in the structure's order.", "The formation energy is relative to fcc Ca, fcc Pd (ferromagnetic in r²SCAN, unlike the real metal; the moments lower that metal by about 10 meV per Pd atom) and diamond Ge.", "Our list of phases has no other structure of this formula, so none was compared."], "values": {"formation_energy_eV_per_atom": -0.528, "energy_above_hull_meV_per_atom": 49, "cohesive_energy_eV_per_atom": 4.38, "band_gap_eV": 0.0, "states_at_fermi_level_per_eV_per_atom": 0.35, "unenhanced_sommerfeld_coefficient_mJ_per_K2_per_mol_of_atoms": 0.82, "density_g_per_cm3": 9.26, "volume_Å3_per_atom": 16.68, "magnetic_order": "none", "dimensions_of_bonding": 3, "is_polar": false, "nearest_neighbours_Å": {"Pd–Ge": 2.46, "Ca–Pd": 2.87}, "neighbours": {"Ca": "12 Pd (4 at 2.87 and 8 at 2.95 Å) [cuboctahedron]", "Pd1": "4 Ca at 2.87 Å and 8 Pd at 2.95 Å [cuboctahedron]", "Pd2": "4 Ge at 2.54 Å and 6 Pd (4 at 2.87 and 2 at 2.93 Å)", "Pd3": "2 Ge at 2.46 Å (111° apart), 7 Pd (4 at 2.87, 1 at 2.93 and 2 at 2.95 Å) and 2 Ca at 2.95 Å", "Ge": "8 Pd (4 at 2.46 and 4 at 2.54 Å) [cube]"}, "lowest_mixture_of_other_formulas": [{"formula": "Ca3Pd20Ge6", "space_group": "Fm-3m", "share_of_atoms": 0.883, "formation_energy_eV_per_atom": -0.596, "structure_is_from": "Alexandria"}, {"formula": "Pd5Ge", "space_group": "C2/m", "share_of_atoms": 0.078, "formation_energy_eV_per_atom": -0.31, "structure_is_from": "the Materials Project"}, {"formula": "Ca2Pd6Ge", "space_group": "R-3m", "share_of_atoms": 0.039, "formation_energy_eV_per_atom": -0.7, "structure_is_by_analogy": true}], "energy_above_that_mixture_meV_per_atom": 49}, "structure": {"cell": {"a": 4.058, "c": 20.257}, "sites": [["Ca", "2a", 0, 0, 0], ["Pd", "2b", 0, 0, 0.5], ["Pd", "4d", 0, 0.5, 0.25], ["Pd", "8g", 0, 0.5, 0.1054], ["Ge", "4e", 0, 0, 0.3257]], "relaxed_in": "r²SCAN", "before_relaxation": {"source": "a calculated one from the Alexandria database", "space_group": "I4/mmm", "cell": {"a": 4.106, "c": 20.319}, "sites": [["Ca", "2a", 0, 0, 0], ["Pd", "2b", 0, 0, 0.5], ["Pd", "4d", 0, 0.5, 0.25], ["Pd", "8g", 0, 0.5, 0.1052], ["Ge", "4e", 0, 0, 0.3259]]}}, "notes_on_the_results": {"notes": ["No lower state came from starting with parallel spins."]}, "run_times": {"relaxation_and_ground_state": ["The learned potential PET-MAD, first guess at the structure, which DFT may not use (10 atoms): 12 s on 4 vCPUs (AMD EPYC).", "r²SCAN single point, 5 runs (10 atoms): from 8 s (243 k-points, light settings) to 17 s (576 k-points) on 4 vCPUs (AMD EPYC), summing to 62 s.", "r²SCAN relaxation (10 atoms, 243 k-points, 5 steps): 9 s on 16 vCPUs (AMD EPYC).", "r²SCAN single point with band energies (10 atoms, 256 k-points, bands at 157 k-points): 11 s on 16 vCPUs (AMD EPYC).", "Together these used 10 vCPU-minutes."]}}